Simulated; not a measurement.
{"formula": "FeSi", "space_group": "Pm-3m", "property": "vacancy", "of": {"defect": "Si vacancy", "charge": 0}, "method": {"name": "r²SCAN supercell, relaxed in a fixed cell", "program": "dft", "known_error": "In 25 pure metals the vacancy's energy was 0.3 eV from the measured one on average and up to 1.1 eV off; no alloy or metallic compound was checked, and of magnetic compounds only two oxides, whose O vacancies were 0.3 and 0.9 eV too high."}, "notes": ["The remaining notes are on the crystal's structure and ground state.", "r²SCAN puts the magnetic metals Cr, Fe and Co too low in energy beside many of their compounds, so one that has been made can seem unstable, most of all where that element is among its competing phases."], "values": {"formation_energy_with_its_atom_put_in_its_element_eV": null, "element_as": null, "change_of_net_moment_muB": null}, "structure": {"cell": {"a": 2.727}, "sites": [["Fe", "1a", 0, 0, 0], ["Si", "1b", 0.5, 0.5, 0.5]], "relaxed_in": "r²SCAN", "starting_structure": "a calculated one from the Materials Cloud three-dimensional crystals database, as copied in the data set Massive Atomic Diversity"}, "ground_state": {"method": "r²SCAN", "program": "dft", "energy_above_hull_meV_per_atom": 7, "magnetic_order": "none"}, "notes_on_the_results": {"notes": ["Its energy isn't settled. The electrons or holes that it frees crowd the bands of so small a supercell, which can make its energy far too high. In a supercell of 64 atoms that repeats every 9.4 Å, the calculation gave 0.74 eV for the vacancy, against Si (space group Fd-3m). A lone vacancy's energy in this crystal may be very different, so nothing here counts as a value. A learned potential (PET-OMat) gave DFT its first guess.", "The remaining notes are on the crystal's structure and ground state.", "The crystal lies 7 meV per atom above another structure of this formula, one from the Materials Project in space group P2_13."]}, "run_times": {"this_property": ["The learned potential PET-OMat, relaxations of a supercell with a vacancy (63 atoms, 1 defect position): 27 s on 16 vCPUs (Intel Xeon).", "r²SCAN relaxation in a fixed cell, 4 runs (3×3×3 k-mesh): from 13 s (64 atoms, 4 steps) to 72 s (63 atoms, spin-polarised, 5 steps) on 16 vCPUs (AMD EPYC), summing to 2.7 min.", "r²SCAN single point, 7 runs (63 atoms): from 24 s (3×3×3 k-mesh, spin-polarised) to 4.2 min (6×6×6 k-mesh, spin-polarised) on 16 vCPUs (AMD EPYC), summing to 8.9 min.", "r²SCAN single point, 2 runs (2 atoms): 3 s (864 k-points) and 4 s (6,912 k-points) on 4 vCPUs (Intel Xeon 6975P-C).", "Together these used 3.2 vCPU-hours.", "Its runs, timed or not, include those on the perfect crystal, but not any shared ones behind its element's energy."]}}